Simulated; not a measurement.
{"formula": "Cu3GaS4", "space_group": "I-42m", "property": "plasma frequency and Fermi velocity", "method": {"name": "r²SCAN", "program": "The DFT code and BoltzTraP2 26.3.1", "known_error": "In our tests on 28 metals, its plasma frequencies missed the measured ones by 13% in the median and were mostly too high, most of all in the magnets Fe and FeSn, at 1.7 and 2.6 times the measured."}, "notes": ["BoltzTraP2 interpolated the bands from 153 irreducible k-points. The sums over the Fermi surface are at 300 K, without spin–orbit coupling. The plasma frequency is Drude's, unscreened. All electrons are taken to have one mean free path λ, which isn't calculated. Correlations that make electrons heavier are left out."], "structure": {"cell": {"a": 5.212, "c": 10.568}, "sites": [["Cu", "2a", 0, 0, 0], ["Cu", "4d", 0, 0.5, 0.25], ["Ga", "2b", 0, 0, 0.5], ["S", "8i", 0.2475, 0.2475, 0.1262]], "relaxed_in": "r²SCAN", "starting_structure": "a calculated one from the Alexandria database"}, "values": {"plasma_frequency_eV": 3.58, "rms_fermi_velocity_1e5_m_per_s": 3.39, "resistivity_times_mean_free_path_1e-16_ohm_m2": 14.6}, "ground_state": {"method": "r²SCAN", "program": "dft", "energy_above_hull_meV_per_atom": 0, "magnetic_order": "none"}, "notes_on_the_results": {"notes": ["On their own k-mesh, these sums have 0.76 states per eV and atom at the Fermi level.", "The resistivity times λ is 14.2 × 10⁻¹⁶ Ω m² in the ab plane and 15.4 along c, with a harmonic mean of 14.6."]}, "run_times": {"this_property": ["r²SCAN single point with band energies, 2 runs (8 atoms, 400 k-points): 29 s (bands at 66 k-points) and 31 s (bands at 153 k-points) on 4 vCPUs (AMD EPYC).", "r²SCAN single point with band energies (8 atoms, 400 k-points, bands at 320 k-points): 24 s on 16 vCPUs (AMD EPYC).", "BoltzTraP2, band interpolation and Boltzmann transport, 2 runs (8 atoms, 5 bands): 3 s (66 irreducible k-points) and 4 s (153 irreducible k-points) on 4 vCPUs (AMD EPYC).", "Together these used 11 vCPU-minutes."]}}